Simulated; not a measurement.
{"formula": "RbK2AgO2", "space_group": "Pnnm", "property": "spin–orbit splittings at the band edges", "method": {"name": "r²SCAN with spin–orbit coupling", "program": "dft", "known_error": "In our tests on 11 semiconductors with no atom heavier than tellurium, r²SCAN's split-off energies were typically 5% under the measured ones (in Carrier and Wei, arXiv:cond-mat/0403409), while its gaps are usually too narrow, and its spin splittings have had only one test against measurement (Sakano et al., arXiv:1205.3005)."}, "notes": ["The bands, and so the gap, were made self-consistent with spin–orbit coupling, with no atom moved.", "The crystal has an inversion, which with time reversal keeps every level twofold, so no band's spins are split.", "Coordinates of k are in the reciprocal axes of the conventional cell.", "The remaining notes are on the crystal's structure and ground state.", "r²SCAN puts Cu's and Ag's filled d levels too high, so such a compound's gap is typically 0.8 to 1.5 eV too narrow, and can close."], "structure": {"cell": {"a": 5.861, "b": 11.004, "c": 4.338}, "sites": [["Rb", "2a", 0, 0, 0], ["K", "4g", 0.3908, 0.2408, 0], ["Ag", "2c", 0, 0.5, 0], ["O", "4g", 0.2448, 0.629, 0]], "relaxed_in": "r²SCAN", "starting_structure": "a calculated one, made by putting other elements into a structure from the Materials Project or the Crystallography Open Database and relaxing it with the learned potential PET-OMat"}, "values": {"r²SCAN_gap_without_the_coupling_eV": 2.09, "r²SCAN_gap_with_the_coupling_eV": 2.08, "valence_top_at": "zone-boundary point k = (0, 0.5, 0.5)", "conduction_bottom_at": "Γ", "valence_spin_splitting_meV": 0, "valence_spin_splitting_coefficient_α_eV_Å": 0, "conduction_spin_splitting_meV": 0, "conduction_spin_splitting_coefficient_α_eV_Å": 0}, "ground_state": {"method": "r²SCAN", "program": "dft", "energy_above_hull_meV_per_atom": 5, "magnetic_order": "none"}, "notes_on_the_results": {"notes": ["Without the coupling, neither edge is a threefold level that lies clear of the other bands, so no split-off energy is given."]}, "run_times": {"this_property": ["r²SCAN+SOC single point with band energies (12 atoms, 32 k-points, with a search for the band edges over many further k-points): 27 s on 16 vCPUs (Intel Xeon)."]}}